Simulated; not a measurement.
{"formula": "LaFeO3", "space_group": "Pnma", "property": "relaxed structure and ground state", "method": {"name": "vdW-DF-cx", "program": "VASP 6.6.1", "in_general": "The crystal is relaxed with density functional theory in VASP, a plane-wave PAW code, using vdW-DF-cx, a nonlocal van der Waals functional, with spin. DFT starts from a learned potential's guess (PET-MAD or PET-OMat) where that lies near the starting structure, and from the starting structure too where the guess goes far. A few collinear magnetic orders are tried wherever a moment survives, and the relaxation keeps the starting symmetry unless such an order lowers it. All this is at 0 K, for perfectly ordered crystals, without zero-point energy, spin–orbit coupling or a Hubbard U. VASP gives the energies, forces and stresses, and our own optimiser moves the atoms and the cell, with the stress corrected for the finite cutoff.", "caveats": ["This functional's exchange is a GGA's, which makes a magnetic insulator's gap far too narrow, or closes it. In our test rev-vdW-DF2 gave NiCl₂ 1.0 eV, where HSE06 gave 4.2.", "The ground state's runs didn't search the filling of the open d or f shell, so a state of lower energy, perhaps with a gap, may have been missed."]}, "notes": ["This functional's exchange is a GGA's, which makes a magnetic insulator's gap far too narrow, or closes it. In our test rev-vdW-DF2 gave NiCl₂ 1.0 eV, where HSE06 gave 4.2."], "values": {"volume_Å3_per_atom": 11.25, "density_g_per_cm3": 7.17, "formation_energy_eV_per_atom": -2.557, "band_gap_eV": 0.0, "magnetic_order": "ferromagnetic", "net_spin_moment_μB_per_formula_unit": 2.98, "largest_atomic_spin_moment_μB": 2.46}, "structure": {"cell": {"a": 5.397, "b": 7.627, "c": 5.466}, "sites": [["La", "4c", 0.0036, 0.25, 0.4975], ["Fe", "4a", 0, 0, 0], ["O", "4c", 0.4993, 0.25, 0.5559], ["O", "8d", 0.2458, 0.5293, 0.7459]], "relaxed_in": "vdW-DF-cx", "starting_structure": "a measured one from the Crystallography Open Database", "before_relaxation": {"space_group": "Pnma", "cell": {"a": 5.565, "b": 7.852, "c": 5.555}, "sites": [["La", "4c", 0.0289, 0.25, 0.4933], ["Fe", "4a", 0, 0, 0], ["O", "4c", 0.486, 0.25, 0.5741], ["O", "8d", 0.2173, 0.5394, 0.7182]]}}, "measured": ["Measured at 275 K: a = 5.565 Å, b = 7.852 Å and c = 5.555 Å (Dixon et al., Journal of Solid State Chemistry, 2015; COD 1561805). The relaxed volume is 7.3% smaller. In the measured cell, the relaxed fractional coordinates put every atom within 0.24 Å of its measured place."], "notes_on_the_results": {"notes": ["Relaxed LaFeO₃: space group Pnma, which is within 0.1 Å of space group Imma, 20 atoms in the primitive cell, 11.25 Å³ per atom, 7.17 g/cm³", "Neighbours: La has 12 O at 2.44 to 3.02 Å [LaO₁₂ cuboctahedron]. Fe has 6 O at 1.93 Å [FeO₆ octahedron]. O1 has 2 Fe at 1.93 Å (162° apart) and 4 La at 2.44 to 3.02 Å. O2 has 2 Fe at 1.93 Å (167° apart) and 4 La at 2.53 to 2.91 Å. The shortest La–Fe distance is 3.29 Å, Fe–Fe 3.81 Å and La–La 3.81 Å.", "Formation energy: −2.557 eV per atom, from double hcp La (space group P6_3/mmc), ferromagnetic bcc Fe (space group Im-3m) and O₂ molecules.", "Magnetism: ferromagnetic, with a net moment of 2.98 μB per formula unit (μ₀M = 0.617 T). The pairs that O bridges at over 140° are Fe–O–Fe at 3.81 Å (162°) and 3.84 Å (167°). The moments within atomic spheres, whose radii are about 0.4 of each atom's shortest bond and so grow with it, are Fe 2.46, O1 0.09, O2 0.08 μB.", "This is the lowest state found from 22 collinear starts. On the structure relaxed from parallel spins, rougher runs with fewer k-points give the states these energies in meV per Fe, by the share of Fe–Fe pairs that are opposed: parallel, 0; half at 3.81 Å, none at 3.83 Å and none at 5.39 Å, +49; none at 3.81 Å, half at 3.83 Å and none at 5.39 Å, +84; none at 3.81 Å, half at 3.83 Å and all at 5.39 Å, +87; all at 3.81 Å, all at 3.83 Å and none at 5.39 Å (1.1 μB on Fe), +395. With each relaxed and with the full k-points, the best other state lies 5.2 meV per Fe higher. The gap depends on that small lead: on the k-points of the final runs in vdW-DF-cx, the opposed order at +5.2 meV per Fe has a gap of about 0.6 eV, where this one has none. The list leaves out further states, from +112 up.", "Band gap (vdW-DF-cx): none, so it is a metal. The density of states at the Fermi level, averaged over about 0.1 eV, is 0.50 per eV per atom. Its spin polarisation is 64%, in favour of the minority spin."]}, "run_times": {"this_calculation": ["VASP, vdW-DF-cx single point, 27 runs: from 1.7 min (20 atoms, 72 k-points, light settings) to 3.1 h (40 atoms, 32 k-points, spin-polarised, light settings) on 32 vCPUs, summing to 9.4 h.", "The learned potential PET-OMat, finite-difference Hessian to precondition DFT's relaxation, 8 runs: from 11 s (20 atoms) to 21 s (40 atoms) on 4 vCPUs, summing to 2.1 min.", "VASP, vdW-DF-cx relaxation, 8 runs (spin-polarised): from 33 min (20 atoms, 90 k-points, 10 steps) to 5.1 h (40 atoms, 54 k-points, 10 steps) on 32 vCPUs, summing to 17 h.", "VASP, vdW-DF-cx single point with band energies (20 atoms, 216 k-points, bands at 116 k-points, spin-polarised): 25 min on 32 vCPUs (AMD EPYC).", "Together these used 847 vCPU-hours."]}}